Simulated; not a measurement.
{"fragment": "BOH", "formula": "BHO", "face": "Ru(0001)", "about": "Part of a network of reactions for the thermal atomic layer deposition of Ru on itself. The slab was cut from the crystal at rev-vdW-DF2's lattice (a = 2.711, c = 4.276 Å), and is 6.4 Å thick, with its lowest 50% of atoms held. In rev-vdW-DF2's tests of this slab with Cl, CO and an adatom, a finer k-mesh than the energies' moved an energy of adsorption by up to 0.01 eV (0.5%), a wider cell (where the site was the same) by 0.01 eV (0.6%), and more held layers by 0.07 eV (3.3%), where the percentages are of those energies' mean size.", "method": "Plane-wave PAW DFT. rev-vdW-DF2 made the structures and vibrations, from starts that learned potentials proposed, and r²SCAN+rVV10, optB88-vdW and RPBE are single points on those structures. optB88-vdW is close kin to rev-vdW-DF2, so their agreement shows little, and RPBE has no dispersion, so it binds large fragments too weakly. A star marks what is adsorbed. Each fragment is alone in its cell on a clean face, where a film that grows is crowded and rough. Energies are electronic, with no zero-point energy unless they say so. The slab is Ru64, with its lowest 32 atoms held, in a cell of 1.02 nm² by 22.5 Å, with a dipole correction. Its k-mesh is 2×2 shifted for structures and 3×3 shifted for energies, which are extrapolated from a Gaussian smearing of 0.2 eV. Each energy had a search for lower electronic states. rev-vdW-DF2's also tested for a magnet, and the other methods have spin only where it found one. Free molecules and solids were relaxed in rev-vdW-DF2 too, in cells and meshes of their own, and each method has one cutoff for them and the slab. Atoms count as bonded within 1.22 times the sum of their covalent radii plus 0.1 Å, and hollows of different stacking aren't told apart. Wavenumbers are with the slab held still, so by the reduced mass the stretch of a bond to one of its atoms is too low, by up to about half where that atom is much the lighter.", "search": "The learned potential PET-MAD relaxed 40 starts, which were made by docking it at random sites. It then tried 16 changes to the lowest. Another learned potential relaxed 96 more starts. DFT relaxed 2 of the proposed structures.", "known_errors": ["Against 9 binding energies of H, O and small molecules on Ru, Rh and Ir, derived from measurements, the mean absolute error was 0.33 eV (29% of the mean size) in rev-vdW-DF2, 0.49 (43%) in r²SCAN+rVV10, 0.33 (29%) in optB88-vdW and 0.29 (25%) in RPBE. In rev-vdW-DF2, all of them were too strong. RPBE's error is mostly that of NH₃ and two alkanes, which it binds too weakly or not at all. In rev-vdW-DF2, 7 differences between them of over 0.2 eV (0.61 on average) were 25% off, and 100% had the right sign. So rev-vdW-DF2 missed our pass mark (0.2 eV and 25%, with differences under 50% off and 85% right in sign). Trends between faces are barely tested. No measured case had a halogen, a precursor or a large ligand, or was on Mo or a compound.", "A random 75 early fragments were searched again, about three times as hard and from another seed. In rev-vdW-DF2 that found a state over 0.1 eV lower (3% of a mean formation energy) in 6 of them, by at most 0.8 eV. The larger ones among them had had about 50 to 65 starts on PET-MAD, where later ones have 112."], "formation_energy_eV": {"reaction": "BH3(g) + H2O(g) → BOH* + 2 H2(g)", "rev-vdW-DF2": -2.73, "r²SCAN+rVV10": -2.83, "optB88-vdW": -2.64, "RPBE": -2.18, "range": "0.65 eV, 25% of their mean size (0.19 eV without RPBE)", "signs": "agree"}, "in_rev-vdW-DF2": {"bonded": "B to 3 Ru", "bonds_to_the_slab_Å": {"B1–Ru(s)": [2.14, 2.17, 2.21]}, "own_bonds_Å": {"B1–O2": 1.35, "O2–H3": 0.97}, "bader_charge_e": 0.05, "bader_charges_e": {"B1": 0.82, "O2": -1.36, "H3": 0.59}, "work_function_eV": {"clean": 5.3, "with_it": 5.06}, "d_band_centre_of_the_bonded_atoms_when_clean_eV": -1.46, "largest_move_of_a_slab_atom_Å": 0.08, "wavenumbers_cm-1": "77 120 130 264 294 322 853 1268 3665", "poses_and_their_eV_above_it_on_the_structures_mesh": [["B to 3 Ru", 0.0], ["B to 3 Ru", 0.11]], "structure_Å": "B1 0.00 0.00 1.50; O2 -0.11 0.02 2.84; H3 0.49 -0.57 3.33; Ru(s) 1.35 -0.82 0.05; Ru(s) -0.06 1.61 0.05; Ru(s) -1.46 -0.81 0.05"}, "run_times": ["a search for a fragment's poses with the learned potential PET-MAD (67 atoms): 108 s on 16 vCPUs (AMD EPYC).", "relaxations with a learned potential, and not DFT (67 atoms): 15 s on one shared H100.", "rev-vdW-DF2 relaxation of a slab, 3 runs (64 to 67 atoms): 29 to 151 s each on 16 vCPUs (AMD EPYC, Intel Xeon).", "rev-vdW-DF2 single point on a slab, with a search for lower electronic states, 3 runs (64 to 67 atoms): 16 to 310 s each on 16 vCPUs (AMD EPYC).", "r²SCAN+rVV10 single point on a slab, with a search for lower electronic states, 2 runs (64 to 67 atoms): 127 to 130 s each on 16 vCPUs (AMD EPYC).", "optB88-vdW single point on a slab, with a search for lower electronic states, 2 runs (64 to 67 atoms): 32 to 54 s each on 16 vCPUs (AMD EPYC).", "RPBE single point on a slab, with a search for lower electronic states, 2 runs (64 to 67 atoms): 24 to 38 s each on 16 vCPUs (AMD EPYC).", "rev-vdW-DF2 force constants of an adsorbate by finite differences in the DFT code (67 atoms): 262 s on 16 vCPUs (Intel Xeon)."]}